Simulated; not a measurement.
{"formula": "C9H18AgClN6S3", "space_group": "R3c", "property": "orbital make-up of the electronic states", "method": {"name": "r²SCAN+rVV10, with Löwdin's projections of the states", "program": "our DFT code", "known_error": "In our tests on 61 crystals, our DFT code and VASP agreed within 0.05 eV on a centre and 1 point on a share nine times in ten, but another choice of orbitals often changes a share by 10 to 60% of itself, and typically moves a centre by 0.1 eV, or by 0.3 for an early metal's d and 0.7 for a metal's p."}, "notes": ["Our DFT code projects the states on free atoms' orbitals, made orthogonal by Löwdin's method, and our own script averages over energy, so counts and shares are approximate.", "A shell's centre is the mean energy of the middle 80% of its filled states, over all its element's atoms, and its marks are the means around their 10% and 90% points. Its count includes its share of the bonds, so a formally empty shell has one too.", "Energies are from the valence-band top, and states are counted down to −12 eV. A shell may have gaps between its marks, so its centre is a mean and needn't be a level. Weight in a distant band can pull a mark far out, and the centre too.", "The shares of the highest filled and the lowest empty state are means over any states that are degenerate with them. Those within 0.3 eV can differ, since a flatter band nearby can outweigh that state.", "The rest of the states lies in shells that aren't named, such as most elements' outer s, or in no orbital, as between the atoms. Most metals' empty p shells aren't projected on, so their neighbours' counts and shares take in part of that weight.", "The remaining notes are on the crystal's structure and ground state.", "r²SCAN+rVV10 puts Cu's and Ag's filled d levels too high, so such a compound's gap is typically 0.6 to 1.1 eV too narrow, and can close."], "caution": "Some of these results are doubtful; see the notes after them.", "structure": {"cell": {"a": 14.624, "c": 12.107}, "sites": [["Ag", "6a", 0, 0, 0.002], ["C", "18b", 0.0077, 0.4182, 0.4602], ["C", "18b", 0.0685, 0.5238, 0.6151], ["C", "18b", 0.1115, 0.4085, 0.8848], ["N", "18b", 0.0658, 0.2343, 0.8547], ["N", "18b", 0.1576, 0.3682, 0.965], ["H", "18b", 0.0031, 0.3086, 0.7549], ["H", "18b", 0.0326, 0.2905, 0.254], ["H", "18b", 0.046, 0.1634, 0.8187], ["H", "18b", 0.1377, 0.3488, 0.7294], ["H", "18b", 0.1689, 0.4878, 0.8575], ["H", "18b", 0.1842, 0.4028, 0.0395], ["S", "18b", 0.0399, 0.1879, 0.533], ["Cl", "6a", 0, 0, 0.2678]], "relaxed_in": "r²SCAN+rVV10", "starting_structure": "a measured one from the Crystallography Open Database"}, "values": {"filled_shells": {"Ag 4d": {"electrons_per_atom": 9.9, "centre_eV": -2.26, "lower_mark_eV": -3.2, "upper_mark_eV": -0.4}, "C 2p": {"electrons_per_atom": 2.6, "centre_eV": -6.17, "lower_mark_eV": -9.7, "upper_mark_eV": -4.3}, "N 2p": {"electrons_per_atom": 3.8, "centre_eV": -6.34, "lower_mark_eV": -11.5, "upper_mark_eV": -1.3}, "H 1s": {"electrons_per_atom": 0.6, "centre_eV": -7.01, "lower_mark_eV": -11.6, "upper_mark_eV": -3.0}, "S 3p": {"electrons_per_atom": 4.4, "centre_eV": -2.22, "lower_mark_eV": -5.6, "upper_mark_eV": -0.3}, "Cl 3p": {"electrons_per_atom": 5.7, "centre_eV": -2.0, "lower_mark_eV": -3.1, "upper_mark_eV": -0.8}}, "shares_within_0.3_eV_of_the_valence_band_top_percent": {"S 3p": 44, "Ag 4d": 30, "Cl 3p": 16, "N 2p": 5, "C 2p": 2, "H 1s": 1, "the rest": 3}, "shares_within_0.3_eV_of_the_conduction_band_bottom_percent": {"C 2p": 46, "N 2p": 25, "S 3p": 10, "H 1s": 6, "the rest": 13}, "shares_of_the_highest_filled_state_percent": {"Cl 3p": 35, "Ag 4d": 35, "S 3p": 25, "C 2p": 1, "N 2p": 1, "the rest": 2}, "shares_of_the_lowest_empty_state_percent": {"C 2p": 45, "N 2p": 23, "S 3p": 9, "H 1s": 6, "the rest": 17}}, "ground_state": {"method": "r²SCAN+rVV10", "program": "our DFT code", "energy_above_hull_meV_per_atom": 130, "magnetic_order": "none"}, "notes_on_the_results": {"notes": ["What a shell has below the lowest energy that is counted, as in the 2s bands of N, O and F, is left out, so its count can be short. That limit may run through a band here, so the marks and centres of N 2p and H 1s may depend on it."]}, "run_times": {"this_property": ["Our DFT code, r²SCAN+rVV10 single point with density of states (76 atoms, 3×3×3 k-mesh, 7×7×7 k-mesh for the density of states): 3.8 min on 16 vCPUs (Intel Xeon)."]}}